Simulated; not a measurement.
{"formula": "Ta2Fe3Ga", "space_group": "P6_3/mmc", "property": "magnetic moments under pressure", "method": {"name": "r²SCAN, from cells of slightly less and more volume with the shape and atoms relaxed, at 0 K", "program": "dft", "known_error": "In our tests of r²SCAN on three strongly magnetic metals, the net moment's fall with pressure was within 12% of the measured one in two of them, but three times too small in YFe₂, and in 29 crystals whose d ln m/d ln V was 1 or more, another meta-GGA found no magnetic order in half, and typically differed by a factor of two in the rest."}, "notes": ["The values leave out spin–orbit coupling.", "The remaining notes are on the crystal's structure and ground state.", "r²SCAN can give a metal moments that are too large, or that the real one lacks, and can choose the wrong order."], "structure": {"cell": {"a": 4.842, "c": 8.072}, "sites": [["Ta", "4f", "1/3", "2/3", 0.0645], ["Fe", "6h", 0.828, 0.656, 0.25], ["Ga", "2a", 0, 0, 0]], "relaxed_in": "r²SCAN", "starting_structure": "a calculated one from the Alexandria database"}, "values": {"log_moment_slope_with_log_volume": 1.87, "hydrostatic_bulk_modulus_GPa": 186}, "ground_state": {"method": "r²SCAN", "program": "dft", "energy_above_hull_meV_per_atom": 0, "magnetic_order": "antiferromagnetic"}, "notes_on_the_results": {"notes": ["With 2% less and more volume (steps of 0.02 in ln V), and the shape and atoms relaxed, in the same magnetic order, the pressure changes by +3.89 and −3.55 GPa, which is a bulk modulus of 186 GPa. Each 1% of volume changes a by 0.33% and c by 0.34%.", "The integral of the spin density's size, which is 1.32 μB per atom, changes by −3.78% when squeezed and by +3.72% when stretched, so d ln m/d ln V is 1.87."]}, "run_times": {"this_property": ["r²SCAN relaxation in a fixed cell, 5 runs (12 atoms, 600 k-points, spin-polarised): from 23 s (1 step) to 45 s (3 steps) on 16 vCPUs (AMD EPYC), summing to 2.8 min."]}}